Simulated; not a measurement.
{"formula": "C5H6N4O3", "space_group": "P2_1/c", "property": "relaxed structure and formation energy", "method": {"name": "r²SCAN+rVV10", "program": "dft", "known_error": "On molecular and organic crystals with hydrogen in our tests, none with a Hubbard U, it put 14 formation energies 0.1 eV per atom below their measured enthalpies, and made volumes 5% too small, on average. Its competing phases and elements may have used any of our builds. Put on one zero, their energies agreed within 0.13 meV per atom in nine of ten, but about one magnetic run in fifty ended in another state."}, "notes": ["The hull is built from a list of measured and predicted phases of these elements, in the same method. Most of those were relaxed by a learned potential and then loosely by DFT, which in a few left the potential's cell as it was.", "The formation energy leaves out zero-point energy, which matters with so much hydrogen, and in our tests those of compounds rich in N–H bonds lay 0.06 to 0.19 eV per atom below their measured enthalpies.", "The cohesive energy is relative to free atoms, and not to free molecules.", "An organic compound can lie far above the hull and still keep, since its bonds change only over high barriers.", "The groups are judged by their atoms' distances, and leave out bonds to metals.", "A label such as C1 counts that element's sites, in the structure's order.", "The formation energy is relative to graphite, H₂ molecules, O₂ molecules and N₂ molecules.", "Our list of phases has no other structure of this formula, so none was compared."], "caution": "Some of these results are doubtful; see the notes after them.", "values": {"formation_energy_eV_per_atom": -0.345, "energy_above_hull_meV_per_atom": 231, "cohesive_energy_eV_per_atom": 4.81, "band_gap_eV": 1.67, "gap_is_direct": true, "least_direct_gap_eV": 1.67, "density_g_per_cm3": 1.85, "volume_Å3_per_atom": 8.5, "magnetic_order": "none", "covalent_groups_of_non_metals_per_formula_unit": {"C5H6N4O3": 1}, "dimensions_of_bonding": 0, "is_polar": false, "nearest_neighbours_Å": {"H–N": 1.02, "C–H": 1.08, "C–O": 1.23, "O–N": 1.26, "C–N": 1.31}, "neighbours": {"C1": "1 O at 1.23 Å and 2 N at 1.37 Å", "C2": "1 O at 1.23 Å, 1 N at 1.39 Å and 1 C at 1.45 Å", "C3": "3 H (1 at 1.08 and 2 at 1.09 Å) and 1 N at 1.46 Å", "C4": "1 N at 1.35 Å and 2 C at 1.43 and 1.45 Å", "C5": "2 N at 1.31 and 1.35 Å and 1 C at 1.43 Å", "H1, H4 and H5": "1 C at 1.08 to 1.09 Å", "H2": "1 N at 1.04 Å, facing 1 O at 1.72 Å (N–H···O 174°)", "H3": "1 N at 1.02 Å, facing 1 O at 1.92 Å (N–H···O 126°)", "H6": "1 N at 1.03 Å, facing 1 N at 1.96 Å (N–H···N 166°)", "O1 and O2": "1 C at 1.23 Å", "O3": "1 N at 1.26 Å", "N1": "3 C (1 at 1.37, 1 at 1.39 and 1 at 1.46 Å)", "N2": "1 H at 1.04 Å and 2 C at 1.35 and 1.37 Å (C–N–C 125°)", "N3": "2 H at 1.02 and 1.03 Å (120° apart) and 1 C at 1.31 Å", "N4": "1 O at 1.26 Å and 1 C at 1.35 Å (O–N–C 119°)"}, "lowest_mixture_of_other_formulas": [{"formula": "NH4HCO3", "space_group": "Pccn", "share_of_atoms": 0.417, "formation_energy_eV_per_atom": -0.965, "structure_is_from": "the Materials Project"}, {"formula": "NH4CH2O2N", "space_group": "Ibam", "share_of_atoms": 0.229, "formation_energy_eV_per_atom": -0.731, "structure_is_from": "the Materials Project"}, {"formula": "C", "share_of_atoms": 0.215}, {"formula": "N2", "space_group": "P4_2/mnm", "share_of_atoms": 0.139, "formation_energy_eV_per_atom": -0.047, "structure_is_from": "the Materials Project"}], "energy_above_that_mixture_meV_per_atom": 231}, "measured": ["Measured at 120 K: a = 4.963 Å, b = 11.183 Å, c = 11.796 Å and β = 102.67° (Acta Crystallographica C, 2003; COD 2013371). The relaxed volume is 4.2% smaller. In the measured cell, the relaxed fractional coordinates put every atom but H within 0.08 Å of its measured place, and every H within 0.21 Å. A measured place of H is often rough, above all where it was found with X-rays, which hardly see H and put it too near the atom that it is bonded to.", "Measured: volume 8.87 Å³/atom (120 K, diffraction)."], "structure": {"cell": {"a": 4.865, "b": 10.997, "c": 11.697, "beta": 102.18}, "sites": [["C", "4e", 0.0093, 0.0408, 0.1686], ["C", "4e", 0.1593, 0.65, 0.1785], ["C", "4e", 0.2369, 0.0097, 0.3727], ["C", "4e", 0.3858, 0.6997, 0.2675], ["C", "4e", 0.3961, 0.6723, 0.3876], ["H", "4e", 0.1383, 0.5413, 0.9329], ["H", "4e", 0.1929, 0.5761, 0.4988], ["H", "4e", 0.263, 0.2293, 0.5465], ["H", "4e", 0.356, 0.551, 0.8285], ["H", "4e", 0.3761, 0.0788, 0.4202], ["H", "4e", 0.4326, 0.2075, 0.9398], ["O", "4e", 0.1215, 0.6753, 0.0743], ["O", "4e", 0.1782, 0.5278, 0.637], ["O", "4e", 0.2277, 0.183, 0.7012], ["N", "4e", 0.0203, 0.0675, 0.2838], ["N", "4e", 0.1978, 0.5963, 0.4127], ["N", "4e", 0.4128, 0.2153, 0.0257], ["N", "4e", 0.4283, 0.2305, 0.7734]], "relaxed_in": "r²SCAN+rVV10", "before_relaxation": {"source": "a measured one from the Crystallography Open Database", "space_group": "P2_1/c", "cell": {"a": 4.963, "b": 11.183, "c": 11.796, "beta": 102.67}, "sites": [["C", "4e", 0.007, 0.0434, 0.1671], ["C", "4e", 0.158, 0.6499, 0.18], ["C", "4e", 0.2299, 0.0084, 0.3703], ["C", "4e", 0.3787, 0.7, 0.2687], ["C", "4e", 0.3911, 0.674, 0.3883], ["H", "4e", 0.1408, 0.5355, 0.924], ["H", "4e", 0.1999, 0.5853, 0.4876], ["H", "4e", 0.2945, 0.2336, 0.5404], ["H", "4e", 0.3338, 0.5475, 0.8322], ["H", "4e", 0.3561, 0.0682, 0.4136], ["H", "4e", 0.425, 0.1989, 0.9538], ["O", "4e", 0.1195, 0.6738, 0.0766], ["O", "4e", 0.1716, 0.5241, 0.6364], ["O", "4e", 0.2416, 0.184, 0.6992], ["N", "4e", 0.0186, 0.0684, 0.2822], ["N", "4e", 0.1958, 0.5991, 0.4137], ["N", "4e", 0.4225, 0.2179, 0.0259], ["N", "4e", 0.4398, 0.2312, 0.7722]]}}, "notes_on_the_results": {"notes": ["DFT reaches this structure both by itself and after a learned potential has taken the relaxation's first steps. No distortion of lower symmetry was looked for, except any that an order of spins or orbitals brings, so the crystal may be unstable against one.", "The strongest bonds, judged by their lengths, form separate C₅H₆O₃N₄ groups, and the shortest contact between those is H–O at 1.72 Å. Between atoms other than H it is O–N at 2.75 Å.", "No moments survive from a start with parallel spins.", "The band gap is direct, at the zone-boundary point k = (0.5, 0, 0). The valence bands are as high at a point near k = (0.26, 0.01, 0.02), to within 0.01 eV. Here k is in the reciprocal axes of the conventional cell.", "In our tests on crystals of molecules, so narrow a gap in r²SCAN+rVV10 was typically 25 to 40% narrower than HSE06's, which may itself be too narrow."]}, "run_times": {"relaxation_and_ground_state": ["The learned potential PET-MAD, first guess at the structure, which DFT may not use (72 atoms): 26 s on 4 vCPUs (AMD EPYC).", "r²SCAN+rVV10 single point, 2 runs (72 atoms, 20 k-points, spin-polarised): 11 to 34 s each on 16 vCPUs.", "r²SCAN+rVV10 relaxation, 3 runs (72 atoms): from 18 s (20 k-points, 14 steps) to 25 s (12 k-points, 11 steps) on 16 vCPUs, summing to 65 s.", "r²SCAN+rVV10 single point with band energies, 3 runs (72 atoms, 20 k-points): from 16 s (bands at 70 k-points) to 18 s (bands at 17 k-points) on 16 vCPUs, summing to 52 s.", "Together these used 45 vCPU-minutes."]}}